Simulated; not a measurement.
{"formula": "C6O10N10F2", "space_group": "P2_1/c", "property": "orbital make-up of the electronic states", "method": {"name": "r²SCAN+rVV10, with Löwdin's projections of the states", "program": "our DFT code", "known_error": "In our tests on 61 crystals, our DFT code and VASP agreed within 0.05 eV on a centre and 1 point on a share nine times in ten, but another choice of orbitals often changes a share by 10 to 60% of itself, and typically moves a centre by 0.1 eV, or by 0.3 for an early metal's d and 0.7 for a metal's p."}, "notes": ["Our DFT code projects the states on free atoms' orbitals, made orthogonal by Löwdin's method, and our own script averages over energy, so counts and shares are approximate.", "A shell's centre is the mean energy of the middle 80% of its filled states, over all its element's atoms, and its marks are the means around their 10% and 90% points. Its count includes its share of the bonds, so a formally empty shell has one too.", "Energies are from the valence-band top, and states are counted down to −12 eV. A shell may have gaps between its marks, so its centre is a mean and needn't be a level. Weight in a distant band can pull a mark far out, and the centre too.", "The shares of the highest filled and the lowest empty state are means over any states that are degenerate with them. Those within 0.3 eV can differ, since a flatter band nearby can outweigh that state.", "The rest of the states lies in shells that aren't named, such as most elements' outer s, or in no orbital, as between the atoms.", "The remaining notes are on the crystal's structure and ground state.", "In a crystal of molecules, the gap in r²SCAN+rVV10 was typically 35 to 45% narrower than by G₀W₀ in our tests."], "caution": "Some of these results are doubtful; see the notes after them.", "values": {"filled_shells": {"C 2p": {"electrons_per_atom": 2.3, "centre_eV": -6.39, "lower_mark_eV": -11.4, "upper_mark_eV": -1.2}, "O 2p": {"electrons_per_atom": 4.2, "centre_eV": -3.56, "lower_mark_eV": -8.1, "upper_mark_eV": -0.8}, "N 2p": {"electrons_per_atom": 2.7, "centre_eV": -5.05, "lower_mark_eV": -9.9, "upper_mark_eV": -1.0}, "F 2p": {"electrons_per_atom": 5.2, "centre_eV": -5.75, "lower_mark_eV": -9.1, "upper_mark_eV": -3.4}}, "shares_within_0.3_eV_of_the_valence_band_top_percent": {"N 2p": 68, "C 2p": 6, "O 2p": 5, "the rest": 20}, "shares_within_0.3_eV_of_the_conduction_band_bottom_percent": {"N 2p": 81, "O 2p": 9, "C 2p": 8, "the rest": 2}, "shares_of_the_highest_filled_state_percent": {"N 2p": 68, "C 2p": 7, "O 2p": 5, "the rest": 20}, "shares_of_the_lowest_empty_state_percent": {"N 2p": 82, "O 2p": 8, "C 2p": 8, "the rest": 1}}, "structure": {"cell": {"a": 7.104, "b": 7.616, "c": 14.172, "beta": 118.42}, "sites": [["C", "4e", 0.199, 0.138, 0.0081], ["C", "4e", 0.2331, 0.2422, 0.6909], ["C", "4e", 0.2761, 0.2463, 0.5982], ["O", "4e", 0.0645, 0.7097, 0.7813], ["O", "4e", 0.0717, 0.5761, 0.919], ["O", "4e", 0.3355, 0.539, 0.2691], ["O", "4e", 0.4336, 0.1915, 0.5065], ["O", "4e", 0.4394, 0.6762, 0.6585], ["N", "4e", 0.0072, 0.1691, 0.6599], ["N", "4e", 0.0491, 0.0045, 0.973], ["N", "4e", 0.3004, 0.1747, 0.9537], ["N", "4e", 0.3933, 0.1119, 0.7767], ["N", "4e", 0.419, 0.143, 0.5955], ["F", "4e", 0.2565, 0.1048, 0.2386]], "relaxed_in": "r²SCAN+rVV10", "starting_structure": "a measured one from the Crystallography Open Database"}, "ground_state": {"method": "r²SCAN+rVV10", "program": "our DFT code", "energy_above_hull_meV_per_atom": 909, "magnetic_order": "none"}, "notes_on_the_results": {"notes": ["What a shell has below the lowest energy that is counted, as in the 2s bands of N, O and F, is left out, so its count can be short. That limit may run through a band here, so the marks and centres of C 2p may depend on it."]}, "run_times": {"this_property": ["Our DFT code, r²SCAN+rVV10 single point with density of states (56 atoms, 48 k-points, 320-point k-mesh for the density of states): 2.8 min on 16 vCPUs (Intel Xeon)."]}}